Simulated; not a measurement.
{"material": "amorphous SiO₂/largely crystalline HfO₂ with an oxide layer of 50% Dy and 50% Ra, at 3.6×10¹⁴ cations/cm²", "family": "thinner and thicker dipole layers between amorphous silica and largely crystalline hafnia", "design": {"dopant": "Ra", "codopant": "Dy", "share": 50, "cations": 4}, "added_cations_1e14_per_cm2": {"Dy": 1.81, "Ra": 1.81}, "method": "Learned potentials made this structure. NEP89 quenched the two films, and PET-MAD relaxed them, and then, with every mass set to 25 u, melted the middle of the stack at 5000 K, held it at 3200 K for 4.5 ps, cooled it to 1400 K in 9 ps and then to 100 K, and relaxed it. r²SCAN in our DFT code at 500 eV (PAW, Γ point, dipole correction) then relaxed it for up to 12 steps, towards 0.12 eV/Å. Atoms tagged 0 stayed where the potentials put them, and those tagged 2 moved as one body. The undoped stacks' and crystalline oxides' values were calculated beforehand in our DFT code, with the same PAW files. A threshold shift is the vacuum step of a blank, which is the same stack with a layer of HfO₂, less this stack's. The learned potential is poor for open 4f shells, so it melted Y in place of Dy, and only the DFT relaxation tells the two apart. There Dy is trivalent, with its 4f electrons held in the core, so their levels are left out of the gap. The blank's layer has as many cations as this one. What HSE06 adds to the blank is taken from a blank with eight. No cell was tested for whether bonds still join the silica to the hafnia.", "check_against_measurements": "At this dose the method failed its check. With La, Al and Y, mean shifts from the blank were 0.165 V off, where predicting no shift gives 0.166, though the three came out in the measured order. From the stack with no layer, which wasn't the check's zero, they were 0.05 V off. The measured values were interpolated or scaled from other doses, and the other elements and quantities are unchecked at this one. Measured with Dy alone, in other stacks: about −0.25 V from a 1 nm cap, of which an unknown share reached the interface (Van Elshocht et al., Journal of Vacuum Science and Technology B 27, 209, 2009). No measured shift was compared for Ra.", "limits": "There is no silicon channel, gate metal or fixed charge, and the layer was put at the interface by hand. The potentials have no explicit long-range electrostatics. PET-MAD's energies favour large dipoles more than r²SCAN's do, so it probably exaggerates differences between layers. The slab's free faces can set its gap. The melt's height is fixed by an assumed volume for each oxide, which the added thickness mostly repeats.", "note": "This is one small glass. Its step scatters from glass to glass by 0.6 to 1.2 V, depending on the layer, so only the mean of many is a prediction. A state's shares are as our DFT code divides it among the atoms, and another division would give other shares.", "caution": "Some of these results are doubtful; see the notes after them.", "zero_of_the_shifts": "The blank only adds HfO₂ to HfO₂, which should shift nothing, yet its vacuum step lies 0.21 ± 0.05 V from that of the stack with no layer, for an unknown cause. So the zero of these shifts is unsure by about that much, and those from the blank were mostly more negative than the measured ones.", "threshold_shift_of_all_cells_V": {"mean": -0.518, "standard_error": 0.079, "cells": 128, "mean_from_the_stack_with_no_layer": -0.305}, "r2SCAN": {"vacuum_step_hafnia_less_silica_eV": 0.482, "slab_gap_eV": 3.561, "highest_filled_state_shares": {"Si": 0.0, "O": 0.95, "Hf": 0.05, "Ra": 0.0, "Dy": 0.0}, "lowest_empty_state_shares": {"Si": 0.18, "O": 0.67, "Hf": 0.05, "Ra": 0.01, "Dy": 0.09}, "threshold_shift_V": -2.068, "largest_force_left_eV_per_angstrom": 0.085, "dopants": {"Dy": {"effective_coordination_number": 3.73, "oxygen_bond_angstrom": 2.151, "share_of_its_oxygens_on_Si": 0.62, "share_of_its_oxygens_on_Hf": 0.5}, "Ra": {"effective_coordination_number": 6.28, "oxygen_bond_angstrom": 2.771, "share_of_its_oxygens_on_Si": 0.0, "share_of_its_oxygens_on_Hf": 1.0}}, "Si_O_Si_bridges": 44, "oxygens_on_one_Si": 8, "O_O_bonds": 0}, "structure_from_the_learned_potentials": {"cell_angstrom": [10.5, 10.5, 28.0], "elements": "Si Si Si Si O Si O O O O O O O O Si O Si O O O O Si Si O Si O Si Si O Si O Si O O Si O O Si Si O Si O O O Si O Si O O O O O O O O Si O O O Si O O O O O O Si O O O Si O O O O Hf Hf Hf O O Hf O Hf O Hf O O Hf O O Hf Hf O O Hf Hf O O Hf Hf O O O O Hf O O Hf O Hf O O Hf O O O O O O O Hf O O O O Hf Hf O O O O O Hf Hf O O O O O O O O Hf Hf Ra Dy O O O O Dy Ra O", "tags": "101101010100101010011001100100000010100100011100110111110010110101011110122222222111122111122121111111221112212121212212111211212211122212122222111111111", "positions_angstrom": [[8.285, 7.748, 13.323], [0.029, 0.477, 6.198], [4.434, 1.087, 10.891], [1.485, 1.007, 9.839], [0.359, 4.674, 5.559], [10.254, 3.524, 10.683], [9.82, 3.483, 7.581], [8.03, 0.732, 12.348], [0.684, 6.24, 7.769], [7.62, 8.816, 12.207], [0.181, 1.954, 5.547], [3.672, 9.9, 7.85], [10.324, 7.414, 10.012], [10.15, 7.222, 5.57], [4.548, 3.867, 9.509], [7.643, 7.976, 5.648], [10.338, 6.051, 9.114], [6.54, 6.491, 7.446], [8.519, 3.264, 5.278], [5.028, 10.38, 9.992], [1.497, 7.597, 12.029], [5.299, 6.483, 8.458], [2.772, 0.63, 7.249], [5.085, 4.412, 12.512], [8.596, 9.985, 11.53], [7.267, 3.893, 7.5], [9.726, 9.904, 8.719], [3.698, 4.996, 11.973], [4.418, 3.445, 7.949], [9.18, 8.419, 6.074], [9.658, 9.838, 5.399], [4.358, 3.107, 6.379], [4.987, 6.878, 5.367], [2.139, 1.494, 8.477], [1.159, 3.62, 13.317], [1.559, 10.446, 6.407], [3.335, 9.186, 12.779], [0.732, 6.16, 6.139], [6.57, 6.749, 5.858], [5.283, 7.983, 9.046], [3.713, 6.039, 6.03], [9.44, 8.628, 7.694], [3.912, 6.239, 7.634], [4.988, 2.469, 10.236], [4.237, 9.197, 9.225], [3.879, 6.626, 11.881], [8.556, 4.02, 8.455], [9.779, 0.637, 7.643], [4.977, 0.902, 12.381], [9.427, 6.972, 12.435], [2.232, 6.563, 5.637], [0.473, 2.093, 10.443], [5.509, 5.22, 9.489], [10.152, 9.43, 11.919], [8.742, 3.373, 9.986], [0.004, 7.796, 11.572], [7.074, 5.351, 5.207], [8.817, 5.601, 8.778], [0.805, 4.175, 14.822], [9.993, 3.36, 5.97], [0.46, 4.818, 9.991], [2.744, 0.882, 10.904], [3.708, 4.437, 5.682], [0.671, 10.116, 9.527], [3.584, 1.677, 6.29], [2.388, 4.678, 12.94], [7.146, 3.866, 5.876], [3.329, 4.37, 10.481], [3.093, 8.568, 10.195], [8.6, 10.013, 9.901], [3.056, 8.012, 11.744], [5.812, 2.971, 5.645], [2.477, 5.067, 17.125], [0.709, 6.634, 22.74], [7.712, 6.634, 22.733], [4.212, 0.015, 21.262], [5.961, 2.68, 22.363], [7.712, 0.017, 21.264], [5.961, 4.15, 20.97], [9.464, 6.678, 20.777], [9.461, 2.679, 22.369], [8.331, 3.389, 14.738], [1.981, 6.008, 15.444], [4.238, 0.335, 19.092], [5.704, 6.91, 15.012], [5.963, 6.678, 20.777], [9.462, 4.15, 20.979], [5.902, 6.68, 18.724], [4.169, 7.747, 18.395], [9.346, 10.239, 16.907], [6.365, 0.065, 13.49], [7.712, 5.265, 21.26], [7.708, 3.827, 22.79], [7.476, 7.955, 19.066], [0.712, 5.267, 21.265], [6.667, 2.961, 16.045], [4.253, 5.328, 19.152], [7.558, 5.362, 19.084], [9.777, 3.498, 16.176], [0.026, 8.57, 15.838], [1.706, 7.556, 16.947], [6.083, 4.758, 15.205], [2.458, 1.43, 20.78], [2.46, 9.403, 20.979], [9.698, 1.028, 18.403], [1.572, 2.09, 13.325], [0.541, 7.078, 14.686], [0.71, 0.017, 21.266], [5.963, 1.427, 20.78], [7.732, 9.093, 17.505], [2.458, 6.681, 20.782], [1.274, 9.946, 15.12], [4.212, 5.266, 21.261], [9.399, 7.784, 17.35], [4.213, 6.632, 22.735], [0.719, 0.145, 19.143], [9.46, 9.402, 20.974], [4.212, 3.825, 22.788], [0.366, 2.338, 17.386], [5.962, 9.399, 20.973], [5.961, 1.066, 18.629], [7.816, 0.18, 19.073], [8.195, 2.494, 17.263], [0.711, 1.384, 22.74], [3.758, 6.77, 15.016], [9.297, 6.304, 18.637], [2.461, 2.679, 22.366], [5.831, 8.871, 14.409], [7.71, 9.076, 22.79], [0.708, 9.077, 22.791], [0.704, 5.687, 19.174], [5.327, 2.57, 17.504], [2.574, 6.473, 18.57], [2.46, 7.929, 22.367], [4.212, 9.074, 22.789], [0.712, 3.827, 22.793], [6.145, 10.253, 17.136], [7.712, 1.384, 22.739], [8.773, 8.577, 14.604], [4.211, 1.383, 22.734], [2.462, 4.152, 20.976], [9.461, 1.43, 20.783], [5.962, 7.928, 22.363], [9.46, 7.928, 22.363], [2.727, 2.769, 18.506], [1.638, 10.486, 13.136], [10.332, 3.806, 12.289], [6.449, 7.347, 16.778], [7.208, 6.56, 13.578], [9.558, 5.142, 17.035], [7.081, 4.384, 13.252], [3.576, 9.581, 16.687], [6.261, 1.498, 14.787]]}, "structure_after_r2SCAN": {"cell_angstrom": [10.5, 10.5, 28.0], "elements": "Si Si Si Si O Si O O O O O O O O Si O Si O O O O Si Si O Si O Si Si O Si O Si O O Si O O Si Si O Si O O O Si O Si O O O O O O O O Si O O O Si O O O O O O Si O O O Si O O O O Hf Hf Hf O O Hf O Hf O Hf O O Hf O O Hf Hf O O Hf Hf O O Hf Hf O O O O Hf O O Hf O Hf O O Hf O O O O O O O Hf O O O O Hf Hf O O O O O Hf Hf O O O O O O O O Hf Hf Ra Dy O O O O Dy Ra O", "tags": "101101010100101010011001100100000010100100011100110111110010110101011110122222222111122111122121111111221112212121212212111211212211122212122222111111111", "positions_angstrom": [[8.018, 7.679, 13.147], [0.029, 0.477, 6.198], [4.361, 1.083, 10.918], [1.458, 1.024, 9.835], [0.359, 4.674, 5.559], [10.176, 3.511, 10.662], [9.82, 3.483, 7.581], [7.9, 0.649, 12.321], [0.684, 6.24, 7.769], [7.407, 8.725, 11.98], [0.181, 1.954, 5.547], [3.672, 9.9, 7.85], [10.272, 7.43, 9.96], [10.15, 7.222, 5.57], [4.501, 3.871, 9.513], [7.643, 7.976, 5.648], [10.33, 6.05, 9.114], [6.54, 6.491, 7.446], [8.519, 3.264, 5.278], [4.949, 10.364, 10.023], [1.333, 7.544, 11.996], [5.299, 6.483, 8.458], [2.772, 0.63, 7.249], [4.869, 4.351, 12.435], [8.422, 9.924, 11.457], [7.267, 3.893, 7.5], [9.726, 9.904, 8.719], [3.501, 4.967, 11.91], [4.418, 3.445, 7.949], [9.18, 8.419, 6.074], [9.658, 9.838, 5.399], [4.358, 3.107, 6.379], [4.987, 6.878, 5.367], [2.139, 1.494, 8.477], [0.976, 3.555, 13.285], [1.559, 10.446, 6.407], [3.106, 9.199, 12.715], [0.732, 6.16, 6.139], [6.57, 6.749, 5.858], [5.255, 7.982, 9.044], [3.713, 6.039, 6.03], [9.44, 8.628, 7.694], [3.912, 6.239, 7.634], [4.906, 2.466, 10.242], [4.186, 9.178, 9.243], [3.696, 6.598, 11.86], [8.556, 4.02, 8.455], [9.779, 0.637, 7.643], [4.905, 0.892, 12.394], [9.191, 6.894, 12.291], [2.232, 6.563, 5.637], [0.421, 2.108, 10.381], [5.487, 5.214, 9.486], [9.965, 9.356, 11.878], [8.681, 3.353, 9.954], [-0.164, 7.74, 11.549], [7.074, 5.351, 5.207], [8.817, 5.601, 8.778], [0.562, 4.122, 14.753], [9.993, 3.36, 5.97], [0.407, 4.812, 10.007], [2.684, 0.908, 10.907], [3.708, 4.437, 5.682], [0.651, 10.123, 9.539], [3.584, 1.677, 6.29], [2.177, 4.604, 12.826], [7.146, 3.866, 5.876], [3.218, 4.398, 10.371], [3.007, 8.523, 10.149], [8.544, 10.038, 9.831], [2.883, 7.992, 11.711], [5.812, 2.971, 5.645], [2.107, 4.996, 16.998], [0.302, 6.479, 22.616], [7.306, 6.479, 22.609], [3.806, -0.14, 21.139], [5.555, 2.525, 22.239], [7.305, -0.138, 21.14], [5.555, 3.995, 20.846], [9.057, 6.524, 20.654], [9.054, 2.524, 22.246], [8.067, 3.307, 14.636], [1.652, 5.989, 15.364], [3.864, 0.222, 18.948], [5.401, 6.836, 14.881], [5.556, 6.523, 20.653], [9.056, 3.996, 20.855], [5.478, 6.545, 18.616], [3.776, 7.618, 18.318], [8.966, 10.117, 16.785], [6.255, -0.008, 13.51], [7.306, 5.11, 21.136], [7.301, 3.672, 22.666], [7.113, 7.781, 18.955], [0.305, 5.112, 21.142], [6.379, 2.92, 15.998], [3.852, 5.19, 19.029], [7.15, 5.204, 18.942], [9.49, 3.399, 16.079], [-0.328, 8.484, 15.754], [1.308, 7.483, 16.839], [5.835, 4.718, 15.085], [2.052, 1.276, 20.656], [2.054, 9.248, 20.855], [9.32, 0.917, 18.291], [1.386, 2.025, 13.3], [0.182, 7.014, 14.558], [0.303, -0.138, 21.142], [5.557, 1.272, 20.656], [7.353, 8.981, 17.431], [2.051, 6.526, 20.658], [0.938, 9.869, 15.036], [3.805, 5.111, 21.138], [8.968, 7.639, 17.167], [3.807, 6.477, 22.612], [0.284, -0.028, 19.028], [9.054, 9.247, 20.85], [3.806, 3.67, 22.664], [0.015, 2.202, 17.275], [5.556, 9.244, 20.849], [5.578, 0.947, 18.51], [7.434, 0.036, 18.955], [7.895, 2.423, 17.168], [0.304, 1.23, 22.617], [3.448, 6.726, 14.917], [8.867, 6.195, 18.518], [2.055, 2.524, 22.242], [5.588, 8.788, 14.275], [7.304, 8.921, 22.667], [0.302, 8.922, 22.667], [0.287, 5.592, 19.047], [5.02, 2.485, 17.389], [2.17, 6.361, 18.475], [2.054, 7.775, 22.243], [3.806, 8.919, 22.666], [0.305, 3.672, 22.669], [5.788, 10.147, 17.013], [7.305, 1.23, 22.616], [8.472, 8.585, 14.387], [3.804, 1.228, 22.611], [2.055, 3.997, 20.853], [9.054, 1.275, 20.66], [5.555, 7.773, 22.239], [9.054, 7.774, 22.24], [2.366, 2.617, 18.374], [1.348, 10.409, 13.102], [10.162, 3.745, 12.258], [6.024, 7.264, 16.669], [6.945, 6.507, 13.433], [9.166, 5.027, 16.919], [6.869, 4.337, 13.191], [3.29, 9.427, 16.524], [6.07, 1.409, 14.783]]}, "notes_on_the_results": {"known_limit": "Where our DFT code holds a lanthanide's 4f shell in the core, it uses pslibrary's PAW files with an added f projector. That projector was set by agreement with VASP, so a repeat in VASP isn't wholly independent. "}, "run_times": ["melt and quench of 2 cells with the learned potential PET-MAD, 64 runs (153 atoms): 2,595 to 5,361 s each on 4 vCPUs (AMD EPYC, Intel Xeon).", "r²SCAN relaxation in our DFT code, 128 runs (153 atoms): 208 to 2,687 s each on 16 vCPUs (AMD EPYC, Intel Xeon).", "HSE06 single point in our DFT code, 4 runs (153 atoms): 413 to 945 s each on 16 vCPUs (AMD EPYC, Intel Xeon)."]}